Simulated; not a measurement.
{"material": "amorphous SiO₂/largely crystalline HfO₂ with an oxide layer of 50% Sn and 50% Ti, at 10.9×10¹⁴ cations/cm²", "family": "thinner and thicker dipole layers between amorphous silica and largely crystalline hafnia", "design": {"dopant": "Ti", "codopant": "Sn", "share": 50, "cations": 12}, "added_cations_1e14_per_cm2": {"Sn": 5.44, "Ti": 5.44}, "method": "Learned potentials made this structure. NEP89 quenched the two films, and PET-MAD relaxed them, and then, with every mass set to 25 u, melted the middle of the stack at 5000 K, held it at 3200 K for 4.5 ps, cooled it to 1400 K in 9 ps and then to 100 K, and relaxed it. r²SCAN at 500 eV (PAW, Γ point, dipole correction) then relaxed it for up to 12 steps, towards 0.12 eV/Å. Atoms tagged 0 stayed where the potentials put them, and those tagged 2 moved as one body. The undoped stacks' and crystalline oxides' values were calculated beforehand in the DFT code, with the same PAW files. A threshold shift is the vacuum step of a blank, which is the same stack with a layer of HfO₂, less this stack's. The blank's layer has as many cations as this one. What HSE06 adds to the blank is taken from a blank with eight. No cell was tested for whether bonds still join the silica to the hafnia.", "check_against_measurements": "At this dose the method failed its check. With La, Al and Y, mean shifts from the blank were 0.37 V off, where predicting no shift gives 0.29, though the three came out in the measured order. From the stack with no layer, which wasn't the check's zero, they were 0.20 V off. The measured values were interpolated or scaled from other doses, and the other elements and quantities are unchecked at this one. No measured shift was compared for Sn. Measured with Ti alone, in other stacks: about +0.25 V for 1 nm of its oxide (Maeng et al., Applied Physics Letters 96, 082905, 2010).", "limits": "There is no silicon channel, gate metal or fixed charge, and the layer was put at the interface by hand. The potentials have no explicit long-range electrostatics. PET-MAD's energies favour large dipoles more than r²SCAN's do, so it probably exaggerates differences between layers. The slab's free faces can set its gap. The melt's height is fixed by an assumed volume for each oxide, which the added thickness mostly repeats.", "note": "This is one small glass. Its step scatters from glass to glass by 0.6 to 1.2 V, depending on the layer, so only the mean of many is a prediction. A state's shares are as the DFT code divides it among the atoms, and another division would give other shares.", "zero_of_the_shifts": "The blank only adds HfO₂ to HfO₂, which should shift nothing, yet its vacuum step lies 0.41 ± 0.05 V from that of the stack with no layer, for an unknown cause. So the zero of these shifts is unsure by about that much, and those from the blank were mostly more negative than the measured ones. This layer's mean shift is negative from the blank and positive from the stack with no layer, so the calculation doesn't show which way it moves a threshold.", "threshold_shift_of_all_cells_V": {"mean": -0.137, "standard_error": 0.065, "cells": 120, "mean_from_the_stack_with_no_layer": 0.294}, "r2SCAN": {"vacuum_step_hafnia_less_silica_eV": -0.962, "slab_gap_eV": 2.907, "highest_filled_state_shares": {"O": 0.95, "Si": 0.0, "Hf": 0.05, "Sn": 0.0, "Ti": 0.0}, "lowest_empty_state_shares": {"O": 0.47, "Si": 0.02, "Hf": 0.01, "Sn": 0.26, "Ti": 0.24}, "threshold_shift_V": -0.377, "largest_force_left_eV_per_angstrom": 0.075, "dopants": {"Sn": {"effective_coordination_number": 5.03, "oxygen_bond_angstrom": 2.037, "share_of_its_oxygens_on_Si": 0.27, "share_of_its_oxygens_on_Hf": 0.27}, "Ti": {"effective_coordination_number": 4.7, "oxygen_bond_angstrom": 1.895, "share_of_its_oxygens_on_Si": 0.17, "share_of_its_oxygens_on_Hf": 0.39}}, "Si_O_Si_bridges": 43, "oxygens_on_one_Si": 10, "O_O_bonds": 0}, "structure_from_the_learned_potentials": {"cell_angstrom": [10.5, 10.5, 30.0], "elements": "O O O O O O O O O O Si O O Si O Si O Si Si Si O O Si O Si Si O O O O O O O O O Si Si Si Si O O O O Si Si Si Si O O O O O O Si O Si Si Si O Si Si O O O Si O O O O O O O Hf O O Hf O O O Hf Hf O Hf O Hf Hf Hf Hf O Hf O O Hf O O O Hf Hf Hf O O O O O O O O O O O O Hf Hf O Hf Hf O O O Hf O O Hf O O O O O Hf O O O O O O Hf O O Hf O O O O Hf O Sn Sn Sn O O O Ti O O Ti Ti O O O O Ti Ti O O O O O O O Sn O Sn Ti O O Sn O O O O", "tags": "000000101001100110010111001110000001011111110011010100101011101010111111111211222211112211212122112222211112221211221211111121212122122122112222111111111111111111111111111111111111", "positions_angstrom": [[5.554, 1.892, 6.033], [6.562, 4.452, 5.524], [10.26, 9.547, 7.47], [0.335, 1.472, 8.589], [4.855, 10.169, 7.397], [3.696, 0.195, 5.056], [9.01, 5.51, 10.991], [0.95, 10.071, 5.143], [0.722, 8.598, 11.836], [6.982, 8.707, 7.498], [5.445, 3.518, 6.327], [9.646, 6.445, 19.156], [7.64, 1.654, 11.219], [2.313, 3.588, 5.96], [0.058, 5.784, 7.736], [3.636, 7.066, 9.479], [0.732, 5.924, 12.378], [0.138, 5.9, 6.121], [1.889, 1.726, 8.192], [5.071, 5.798, 15.058], [4.656, 7.613, 8.302], [2.613, 6.076, 8.691], [0.998, 7.428, 12.915], [7.52, 3.44, 9.521], [2.177, 0.62, 5.517], [10.296, 10.442, 8.799], [5.073, 2.47, 10.563], [4.005, 0.509, 11.899], [6.657, 3.818, 12.043], [8.821, 9.131, 5.44], [3.919, 3.954, 5.869], [5.776, 3.847, 7.917], [0.394, 7.495, 5.771], [2.238, 0.575, 7.125], [6.264, 9.827, 5.257], [6.473, 8.849, 11.182], [7.304, 8.705, 5.885], [3.612, 1.781, 10.914], [1.018, 5.921, 9.006], [7.566, 7.735, 10.748], [8.972, 10.426, 9.746], [4.045, 6.37, 10.92], [2.884, 8.375, 10.084], [10.44, 4.867, 11.425], [7.601, 5.665, 5.967], [6.919, 4.729, 8.721], [8.587, 0.379, 11.295], [5.263, 8.263, 12.133], [7.612, 5.646, 7.589], [2.646, 7.588, 13.027], [9.173, 5.46, 5.52], [9.903, 0.618, 12.212], [2.057, 3.175, 7.508], [10.387, 9.056, 5.927], [1.013, 9.952, 9.707], [5.102, 0.3, 5.913], [4.104, 7.113, 12.397], [5.566, 8.991, 8.263], [0.786, 4.715, 10.046], [1.302, 8.546, 10.343], [6.662, 2.811, 10.769], [7.103, 7.134, 5.43], [7.23, 6.192, 12.779], [1.957, 2.213, 5.094], [7.564, 6.187, 11.155], [1.336, 4.87, 5.61], [5.831, 9.448, 9.802], [6.522, 5.648, 9.997], [4.545, 6.062, 13.551], [0.523, 7.326, 9.641], [2.912, 1.57, 9.454], [7.478, 9.857, 11.956], [4.968, 2.948, 19.479], [7.558, 2.498, 14.596], [8.368, 9.636, 21.124], [1.36, 7.261, 23.411], [6.647, 7.005, 19.362], [8.408, 6.946, 21.292], [8.36, 5.896, 24.887], [10.11, 4.596, 24.516], [4.862, 2.012, 23.414], [4.862, 5.893, 24.883], [10.115, 5.373, 20.85], [8.339, 1.751, 21.302], [1.582, 3.016, 19.17], [8.344, 8.218, 19.622], [6.608, 9.845, 24.513], [6.613, 4.6, 24.514], [1.506, 4.474, 20.81], [6.614, 0.316, 20.896], [6.609, 8.372, 23.121], [4.888, 4.406, 21.024], [1.359, 2.01, 23.415], [1.36, 6.974, 21.153], [1.359, 8.701, 24.936], [8.358, 0.643, 24.89], [4.982, 8.318, 19.393], [10.122, 0.236, 20.788], [10.108, 9.847, 24.514], [3.111, 3.122, 23.13], [10.11, 3.122, 23.128], [8.357, 8.702, 24.933], [4.864, 3.452, 24.94], [1.24, 1.841, 17.602], [3.376, 6.83, 19.224], [4.866, 6.983, 21.269], [7.707, 2.319, 17.194], [4.857, 0.643, 24.886], [10.11, 8.372, 23.124], [3.11, 8.373, 23.124], [6.596, 1.56, 19.277], [8.36, 7.26, 23.409], [3.251, 5.557, 20.858], [6.396, 0.318, 16.475], [4.859, 7.261, 23.409], [3.111, 4.596, 24.516], [1.138, 1.744, 20.919], [1.361, 5.892, 24.884], [4.892, 9.712, 20.969], [6.636, 5.594, 20.808], [8.346, 9.131, 17.56], [6.745, 9.587, 19.216], [1.522, 8.232, 19.57], [1.416, 9.726, 21.103], [8.361, 3.453, 24.94], [10.229, 9.087, 19.402], [10.107, 5.844, 22.928], [9.354, 0.673, 16.24], [8.36, 2.01, 23.416], [10.096, 3.791, 19.339], [1.359, 3.45, 24.944], [3.102, 0.594, 22.929], [9.41, 4.086, 16.704], [3.11, 5.845, 22.93], [10.106, 0.594, 22.931], [3.131, 0.336, 20.782], [4.86, 8.701, 24.937], [6.607, 0.595, 22.93], [8.28, 2.938, 19.611], [4.955, 1.743, 21.276], [1.357, 0.642, 24.888], [6.612, 5.844, 22.926], [6.613, 3.123, 23.127], [3.108, 9.848, 24.514], [6.295, 6.874, 15.343], [6.038, 8.899, 15.854], [9.606, 9.014, 16.007], [0.788, 1.939, 12.782], [5.825, 4.344, 15.017], [9.276, 6.966, 16.273], [2.075, 0.773, 14.117], [3.94, 0.409, 13.749], [1.395, 7.029, 17.748], [3.917, 5.808, 16.195], [7.175, 4.092, 13.726], [5.941, 2.173, 16.037], [1.472, 4.556, 17.493], [0.997, 9.463, 16.156], [9.172, 1.033, 19.051], [3.25, 1.789, 19.406], [2.868, 5.762, 17.688], [7.798, 0.464, 17.867], [8.359, 4.4, 21.117], [3.366, 4.338, 18.984], [0.13, 2.319, 14.717], [6.679, 4.162, 19.269], [3.107, 9.403, 19.257], [4.641, 9.468, 14.547], [4.792, 1.701, 14.627], [1.024, 0.925, 15.933], [5.018, 8.389, 17.421], [8.383, 6.821, 14.385], [8.997, 2.64, 15.784], [10.22, 3.467, 12.147], [2.458, 2.536, 11.828], [10.294, 5.686, 17.427], [4.989, 2.717, 17.358], [8.704, 4.855, 14.324], [7.927, 8.781, 14.834], [10.346, 7.669, 14.066]]}, "structure_after_r2SCAN": {"cell_angstrom": [10.5, 10.5, 30.0], "elements": "O O O O O O O O O O Si O O Si O Si O Si Si Si O O Si O Si Si O O O O O O O O O Si Si Si Si O O O O Si Si Si Si O O O O O O Si O Si Si Si O Si Si O O O Si O O O O O O O Hf O O Hf O O O Hf Hf O Hf O Hf Hf Hf Hf O Hf O O Hf O O O Hf Hf Hf O O O O O O O O O O O O Hf Hf O Hf Hf O O O Hf O O Hf O O O O O Hf O O O O O O Hf O O Hf O O O O Hf O Sn Sn Sn O O O Ti O O Ti Ti O O O O Ti Ti O O O O O O O Sn O Sn Ti O O Sn O O O O", "tags": "000000101001100110010111001110000001011111110011010100101011101010111111111211222211112211212122112222211112221211221211111121212122122122112222111111111111111111111111111111111111", "positions_angstrom": [[5.554, 1.892, 6.033], [6.562, 4.452, 5.524], [10.26, 9.547, 7.47], [0.335, 1.472, 8.589], [4.855, 10.169, 7.397], [3.696, 0.195, 5.056], [9.172, 5.428, 10.748], [0.95, 10.071, 5.143], [0.899, 8.552, 11.876], [6.982, 8.707, 7.498], [5.445, 3.518, 6.327], [10.164, 6.526, 18.977], [7.753, 1.701, 11.238], [2.313, 3.588, 5.96], [0.058, 5.784, 7.736], [3.639, 7.044, 9.425], [0.785, 5.856, 12.32], [0.138, 5.9, 6.121], [1.889, 1.726, 8.192], [5.39, 5.7, 14.838], [4.656, 7.613, 8.302], [2.628, 6.114, 8.565], [1.201, 7.319, 12.872], [7.549, 3.418, 9.459], [2.177, 0.62, 5.517], [10.296, 10.442, 8.799], [5.155, 2.334, 10.449], [4.054, 0.411, 11.788], [6.595, 3.823, 11.909], [8.821, 9.131, 5.44], [3.919, 3.954, 5.869], [5.776, 3.847, 7.917], [0.394, 7.495, 5.771], [2.238, 0.575, 7.125], [6.264, 9.827, 5.257], [6.613, 8.806, 11.131], [7.304, 8.705, 5.885], [3.686, 1.711, 10.847], [1.068, 5.916, 8.961], [7.78, 7.736, 10.759], [8.977, 10.432, 9.742], [4.075, 6.271, 10.8], [2.931, 8.357, 10.068], [10.566, 4.799, 11.31], [7.601, 5.665, 5.967], [6.919, 4.729, 8.721], [8.656, 0.388, 11.302], [5.426, 8.112, 12.019], [7.612, 5.646, 7.589], [2.838, 7.388, 12.975], [9.173, 5.46, 5.52], [10.008, 0.596, 12.18], [2.057, 3.175, 7.508], [10.387, 9.056, 5.927], [1.001, 9.925, 9.717], [5.102, 0.3, 5.913], [4.271, 6.97, 12.274], [5.566, 8.991, 8.263], [0.975, 4.669, 9.975], [1.356, 8.53, 10.342], [6.706, 2.759, 10.694], [7.103, 7.134, 5.43], [7.656, 6.007, 12.717], [1.957, 2.213, 5.094], [7.786, 6.165, 11.069], [1.336, 4.87, 5.61], [5.925, 9.415, 9.785], [6.632, 5.683, 10.0], [4.844, 5.903, 13.336], [0.582, 7.289, 9.671], [2.927, 1.528, 9.42], [7.524, 9.873, 11.938], [5.52, 3.042, 19.227], [7.817, 2.37, 14.244], [8.903, 9.752, 20.863], [1.922, 7.37, 23.153], [7.194, 7.104, 19.124], [8.948, 7.054, 21.055], [8.922, 6.005, 24.629], [10.672, 4.706, 24.258], [5.425, 2.121, 23.156], [5.425, 6.002, 24.626], [10.676, 5.457, 20.647], [8.912, 1.854, 21.023], [2.134, 3.094, 18.955], [8.875, 8.325, 19.382], [7.17, 9.954, 24.255], [7.175, 4.709, 24.256], [2.083, 4.565, 20.588], [7.154, 0.436, 20.634], [7.171, 8.482, 22.864], [5.442, 4.514, 20.761], [1.921, 2.12, 23.158], [1.899, 7.073, 20.908], [1.921, 8.81, 24.678], [8.92, 0.752, 24.633], [5.512, 8.4, 19.193], [10.651, 0.339, 20.517], [10.67, 9.956, 24.256], [3.673, 3.231, 22.872], [10.672, 3.232, 22.87], [8.919, 8.811, 24.676], [5.426, 3.562, 24.683], [1.752, 1.828, 17.461], [3.848, 6.934, 18.985], [5.409, 7.094, 21.0], [8.006, 2.358, 16.778], [5.419, 0.752, 24.628], [10.672, 8.481, 22.866], [3.672, 8.483, 22.866], [7.142, 1.674, 18.995], [8.922, 7.37, 23.151], [3.798, 5.653, 20.615], [6.757, 0.28, 16.231], [5.421, 7.37, 23.152], [3.673, 4.706, 24.258], [1.666, 1.834, 20.68], [1.923, 6.001, 24.627], [5.432, 9.82, 20.747], [7.196, 5.689, 20.555], [8.836, 9.2, 17.348], [7.241, 9.686, 18.972], [2.053, 8.335, 19.327], [1.948, 9.815, 20.848], [8.923, 3.563, 24.683], [10.758, 9.194, 19.15], [10.67, 5.953, 22.671], [9.665, 0.706, 15.932], [8.922, 2.119, 23.158], [10.671, 3.872, 19.188], [1.922, 3.559, 24.686], [3.665, 0.704, 22.672], [9.786, 4.047, 16.775], [3.672, 5.955, 22.672], [10.668, 0.703, 22.673], [3.668, 0.413, 20.544], [5.422, 8.81, 24.679], [7.169, 0.704, 22.672], [8.832, 3.059, 19.348], [5.544, 1.86, 21.018], [1.919, 0.751, 24.63], [7.174, 5.954, 22.668], [7.175, 3.232, 22.869], [3.671, 9.957, 24.256], [6.604, 6.773, 15.132], [6.35, 8.893, 15.603], [9.982, 8.941, 15.754], [0.933, 1.912, 12.708], [6.103, 4.227, 14.834], [9.553, 6.892, 16.228], [2.214, 0.734, 13.998], [4.081, 0.334, 13.64], [1.836, 7.066, 17.52], [4.238, 5.813, 15.936], [7.383, 3.938, 13.507], [6.253, 2.094, 15.784], [1.935, 4.585, 17.292], [1.321, 9.498, 16.019], [9.652, 1.132, 18.721], [3.795, 1.899, 19.22], [3.316, 5.83, 17.492], [8.279, 0.544, 17.565], [8.893, 4.497, 20.87], [3.899, 4.436, 18.727], [0.465, 2.502, 14.614], [7.229, 4.265, 18.998], [3.651, 9.5, 19.017], [4.87, 9.383, 14.367], [5.003, 1.619, 14.422], [1.226, 0.977, 15.837], [5.48, 8.319, 17.211], [8.626, 6.644, 14.417], [9.276, 2.915, 15.484], [10.309, 3.403, 12.027], [2.591, 2.52, 11.776], [10.755, 5.689, 17.287], [5.38, 2.687, 17.134], [8.911, 4.633, 14.422], [8.237, 8.663, 14.673], [10.629, 7.556, 14.089]]}, "run_times": ["melt and quench of 2 cells with the learned potential PET-MAD, 64 runs (180 atoms): 2,502 to 6,397 s each on 4 vCPUs (AMD EPYC, Intel Xeon).", "r²SCAN relaxation, 127 runs (180 atoms): 124 to 801 s each on 16 vCPUs (AMD EPYC, Intel Xeon).", "HSE06 single point, 4 runs (180 atoms): 538 to 1,555 s each on 16 vCPUs (AMD EPYC, Intel Xeon)."]}